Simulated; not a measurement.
{"formula": "SrZr6O2F22", "space_group": "P6_3mc", "property": "point defect", "of": {"defect": "O vacancy", "site": ["O", "2b", "1/3", "2/3", 0.3535]}, "method": {"name": "r²SCAN supercell at one k-point, searched from several starting structures in PBEsol, corrected for its size, and set against HSE06's band edges", "program": "VASP 6.6.1, with our DFT code for the band edges and the permittivity, and pydefect 0.10.1 for the correction", "known_error": "Seven anion vacancies' levels were 0.6 eV from measured ones on average; formation energies were 0.5 eV off for Schottky and Frenkel pairs, nearly all in halides, and a like calculation of neutral oxygen vacancies was 0.8 eV off."}, "notes": ["The remaining notes are on the crystal's structure and ground state.", "The gap of a halide in r²SCAN is typically 25 to 35% too narrow, by our tests."], "caution": "Some of these results are doubtful; see the notes after them.", "structure": {"cell": {"a": 7.51, "c": 15.03}, "sites": [["Sr", "2b", "1/3", "2/3", 0.0069], ["Zr", "6c", 0.1731, 0.8269, 0.3751], ["Zr", "6c", 0.1791, 0.8209, 0.652], ["O", "2b", "1/3", "2/3", 0.3535], ["O", "2b", "1/3", "2/3", 0.6772], ["F", "2a", 0, 0, 0.3074], ["F", "6c", 0.1135, 0.8865, 0.118], ["F", "6c", 0.1244, 0.8756, 0.9275], ["F", "6c", 0.1971, 0.8029, 0.5148], ["F", "6c", 0.4918, 0.5082, 0.1143], ["F", "6c", 0.493, 0.507, 0.9114], ["F", "12d", 0.0019, 0.331, 0.7635]], "relaxed_in": "r²SCAN", "starting_structure": "a guess, made by putting other elements into another crystal's structure, and relaxing or resizing it with learned potentials"}, "values": {"host_band_gap_eV": 6.78, "stable_charges": [2, 0], "further_charges_may_be_stable": true, "transition_levels": [{"charges": "+2/0", "above_valence_band_eV": 5.59, "below_conduction_band_eV": 1.19}], "formation_energy_with_fermi_level_at_valence_band_top_eV": {"+2": -10.43, "+1": -4.68, "0": 0.74}, "formation_energy_with_fermi_level_in_mid_gap_eV": -3.66, "growth_for_these_energies": {"favours_the_defect": "most", "chemical_potentials_from_elements_at_0_K_eV": {"O": -5.75}, "in_equilibrium_with": ["solid ZrF₄ from the Materials Project", "solid SrZrF₆ from the Materials Project", "solid Zr₃O from the Materials Project"]}, "opposite_growth": {"chemical_potentials_from_elements_at_0_K_eV": {"O": -1.1}, "in_equilibrium_with": ["O₂ gas at 1000 K and 1 bar"], "adds_to_formation_energy_eV": 4.65}, "capture_of_a_carrier": {"charge_before": 0, "captures": "hole", "zero_phonon_line_eV": 5.43, "relaxation_energy_eV": 1.59, "mean_phonon_energy_meV": 50, "huang_rhys_factor": 32.0, "classical_barrier_to_nonradiative_capture_eV": 2.31, "emission_peak_if_radiative_eV": 3.83, "emission_width_at_300_K_eV": 0.77}}, "ground_state": {"method": "r²SCAN", "program": "our DFT code", "energy_above_hull_meV_per_atom": 0, "magnetic_order": "none"}, "notes_on_the_results": {"notes": ["The perfect crystal gains by a distortion that a defect or a carrier set off in another calculation, so it is probably unstable at 0 K, and these numbers are for the undistorted form.", "Charges from +2 to 0 were calculated, in a supercell of 186 atoms whose images lie 13.0 Å apart. There, at one mean-value k-point, away from Γ, VASP relaxed seven defect structures with PBEsol, and then, with r²SCAN, the best at each charge that the defect held. A relaxation stops, often at its first step in the second functional, once it is predicted to gain under 4 meV more in the first or 8 meV in the second, and that gain is counted. One that runs out of steps may have up to 50 meV left. The size correction (after Kumagai and Oba) uses a static permittivity of 11 to 32 by axis. Of two sites it is on the one that is lowest at a charge of +2, by 0.34 eV in PBEsol. Its other charges were started only there, and on another site its levels may differ.", "Aligned by the mean electrostatic potential, HSE06's valence-band top lies 0.80 eV below r²SCAN's, and its conduction-band bottom 0.49 eV above r²SCAN's, whose gap is 5.48 eV with the supercell's settings. Unless it is said below, a deep level stays put while those edges move, so its depth changes by that edge's shift.", "The level (+2/0) takes more than one electron at once (negative U), and there the charge +1 lies 0.16 eV higher.", "At a charge of +2, its 3 nearest Zr (at first 2.11 Å away) move about 0.25 Å outwards, and its 3 nearest F (at first 2.42 Å away) move about 0.75 Å inwards. At a charge of 0, its 3 nearest Zr (at first 2.11 Å away) move by under 0.05 Å on average, and its 3 nearest F (at first 2.42 Å away) move about 0.15 Å inwards.", "At a charge of 0 the defect can capture a hole from the valence-band top, which frees 5.43 eV. The atoms then move, by 4.7 amu^½ Å in mass-weighted distance, and give 1.59 eV to phonons, so the emission peaks at 3.83 eV. Of that relaxation, 0.46 eV is the correction for the cell's size, mostly for the ions' polarisation beyond it. The motion and its forces are only those within the cell. By the forces that set off that motion, the phonons' mean energy is 50 meV, and so the Huang–Rhys factor is 32. That makes the band 0.66 eV wide at half its height in the cold, and 0.77 eV at 300 K. The two states' parabolas cross 2.3 eV up, which is the classical barrier to capture without light. Any error in HSE06's gap passes into these energies. This capture is at the level (+1/0), 5.43 eV above the valence-band top and 1.35 eV below the conduction-band bottom. That isn't among the levels above, since the state at a charge of +1 misses being stable by 0.16 eV where it comes nearest. In that state, with one unpaired electron and 86% of the atoms' spin on three Zr, its 3 nearest Zr (at first 2.11 Å away) move about 0.2 Å outwards, and its 3 nearest F (at first 2.42 Å away) move about 0.5 Å inwards. Stiff modes rule the phonons' mean energy, so the Huang–Rhys factor is a lower bound. The hole is taken from its band's edge, though by this method it first traps itself in this crystal, by 1.86 eV, which would lower the zero-phonon line by as much. In our tests in GaN, this method's emission peaks were 0.15 to 0.9 eV too low.", "No run was made at a negative charge, since the search stops where PBEsol shows no level of the defect's own for more electrons, so such a state isn't ruled out.", "With the Fermi level at the conduction-band bottom, F on O's site and a distant vacancy of F together cost 1.2 eV less, so there this vacancy may turn into such a pair.", "F₂ and O₂ are taken as no richer than at 1000 K and 1 bar, and all else is at 0 K. With the Fermi level less than 5.22 eV above the valence-band top its energy is below zero, so it would form until it had pushed the Fermi level back.", "HSE06 often makes so wide a gap too narrow, by a few tenths of an eV or, in the widest, by over 2 eV, so levels may lie further from one edge or both than is given, and one just inside the true gap may be missed. The edges' error also passes into the formation energies of charged states, and of those with a shallow or localised carrier."]}, "run_times": {"this_property": ["Our DFT code, r²SCAN single point (62 atoms, 18 k-points): 38 s on 4 vCPUs (AMD EPYC).", "Our DFT code, HSE06 single point with band energies (62 atoms, 18 k-points, bands at 1 k-point): 3.6 min on 32 vCPUs (AMD EPYC).", "Our DFT code, r²SCAN single point with band energies (62 atoms, 32 k-points, bands at 4 k-points): 21 s on 16 vCPUs (AMD EPYC).", "Our DFT code, r²SCAN DFPT Γ-point phonons, permittivity and Born charges with their ground state (62 atoms, 18 k-points, further k-points of its own for the field's response): 4.3 min on 16 vCPUs (AMD EPYC).", "pydefect, finite-size charge corrections, 9 runs: 2 to 4 s each on 4 vCPUs, summing to 23 s.", "Its runs, timed or not, include those on the perfect crystal, and any on an element, but not those behind its hull of competing phases."]}}